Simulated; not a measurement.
{"formula": "HgSnSe", "space_group": "P3m1", "property": "optical response and colour of a metal", "method": {"name": "r²SCAN+rVV10", "program": "dft", "known_error": "In our tests on 21 metals, its reflectance near 633 nm missed the measured one by 4 percentage points in the median, but by 19 to 28 in copper, TiN and AuAl₂, and in an earlier test by 38 in VN."}, "notes": ["The spectrum is that of independent particles, without local fields or spin–orbit coupling. The free electrons' damping isn't calculated, but taken as 0.1 eV. The transitions between bands are smeared by 0.1 eV, and their lifetimes, which would smooth peaks and dips, are left out.", "A reflectance is a flat surface's at normal incidence, and the colour is that of its mirror reflection in daylight. They and ε are means over polarisations. The film is free-standing and has that mean ε, and the sunlight is AM1.5G. The sphere is far smaller than the wavelength, and a value for a range is a mean over photon energy."], "caution": "Some of these results are doubtful; see the notes after them.", "values": {"unscreened_plasma_energy_of_free_electrons_eV": null, "polarisation_of_plasmon_and_onset": "none, as they are those of the mean ε", "lowest_plasmon_eV": null, "interband_onset_eV": 0.64, "reflectance_percent": {"450 nm": 62, "550 nm": 59, "633 nm": 55, "650 nm": 54}, "permittivity_at_633_nm": {"ε1": 19, "ε2": 30}, "interband_ε2": {"0.5 eV": 0.03, "0.75 eV": 3.6, "1 eV": 8.1, "1.25 eV": 20, "1.5 eV": 24, "2 eV": 30, "3 eV": 23, "5 eV": 5.2}, "colour_CIELAB": {"L*": 81, "a*": -2, "b*": -3, "C*": 4}, "sunlight_absorbed_by_an_opaque_piece_percent": 45, "daylight_through_a_10_nm_film_percent": 12, "width_of_hyperbolic_range_eV": 0.0, "absorption_of_a_small_sphere_in_water_um2_per_um3": {"400 to 700 nm": 7.9, "700 to 1350 nm": 2.0}, "mean_interband_ε2_from_800_to_2500_nm": 11}, "structure": {"cell": {"a": 4.23, "c": 5.324}, "sites": [["Hg", "1a", 0, 0, 0], ["Sn", "1b", "1/3", "2/3", 0.3514], ["Se", "1c", "2/3", "1/3", 0.6195]], "relaxed_in": "r²SCAN+rVV10", "starting_structure": "a calculated one from the Alexandria database"}, "ground_state": {"method": "r²SCAN+rVV10", "program": "dft", "energy_above_hull_meV_per_atom": 82, "magnetic_order": "none"}, "notes_on_the_results": {"notes": ["In this method it is a semimetal, whose few free carriers depend on how the Fermi level is smeared. Their plasma energy comes out about 1.4 eV (1.3 across c and 1.6 along c), which is too rough to count as a value, and the plasmon gets none either.", "Up to 8 eV, the mean ε₂ of the transitions between bands has a local peak of 35 at 2.3 eV. It first reaches 1 at 0.64 eV.", "At 633 nm, by axis, ε is 19 + 36i across c and 19 + 18i along c. Depending on the polarisation, it reflects 58% across c and 48% along c, a contrast of 10 points.", "The absorption of a small sphere of it in water has no strong, clear peak between 0.5 and 5 eV, but rises to 95 μm² per μm³ by 5 eV. The sphere's plasmon needs ε₁ near −3.5 and a small ε₂.", "From 2.38 eV to 2.91 eV, ε₁ is negative for one polarisation and positive for another, and that is the widest of several such stretches. But to count as hyperbolic it has to be larger in size than ε₂ in both, and no such range is 0.05 eV wide. Within that stretch it comes nearest at 2.72 eV, where ε is −9.1 + 25i across c and 6.5 + 27i along c.", "The remaining notes are on the crystal's structure and ground state.", "Another structure of this formula, one from Alexandria in space group Cmme, lies 39 meV per atom below the crystal.", "The ground state's bands, in r²SCAN+rVV10, touch or overlap only slightly, and that functional can close a real gap.", "Spin–orbit coupling takes the ground state's density of states at the Fermi level from 0.13 to 0.15 per eV per atom."]}, "run_times": {"this_property": ["r²SCAN+rVV10 single point with independent-particle optics (3 atoms, 800 k-points, 24 empty bands): 12 min on 4 vCPUs (AMD EPYC)."]}}